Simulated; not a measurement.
{"formula": "NdMnGeH", "space_group": "P4/nmm", "property": "Bader charges", "method": {"name": "r²SCAN, with Bader's analysis of the density", "program": "our DFT code", "known_error": "In our tests on ten compounds of lanthanides with 4f in the core, our DFT code's charge on the lanthanide was 0.03 to 0.08 e higher than VASP's, and no other element's differed by more."}, "notes": ["A Bader charge is not an oxidation state: in a salt it's usually smaller, and in an alloy it also counts how the atoms share the space.", "Our own script averages the atoms' charges, and gives any maximum of the density on a bond between two like atoms of a non-metal or metalloid to those atoms.", "Electrons between the atoms, as in an electride, count as an atom's unless the density has a maximum there.", "The remaining notes are on the crystal's structure and ground state.", "Nd is calculated as trivalent, with its 4f electrons held in the core, so their moment and levels are left out. Its PAW file is pslibrary's, regenerated with an added f projector that was set by agreement with VASP.", "r²SCAN can give a metal moments that are too large, or that the real one lacks, and can choose the wrong order."], "caution": "The crystal's structure or ground state is in some doubt; see the notes after the results.", "values": {"mean_charges_e": {"Nd": 1.64, "Mn": 0.44, "Ge": -1.39, "H": -0.68}, "mean_basin_volumes_Å3": {"Nd": 19.4, "Mn": 14.3, "Ge": 24.9, "H": 8.2}}, "structure": {"origin_choice": 2, "cell": {"a": 4.101, "c": 7.944}, "sites": [["Nd", "2c", 0.25, 0.25, 0.3443], ["Mn", "2a", 0.75, 0.25, 0], ["Ge", "2c", 0.25, 0.25, 0.8065], ["H", "2b", 0.75, 0.25, 0.5]], "relaxed_in": "r²SCAN", "starting_structure": "a calculated one from the Open Quantum Materials Database"}, "ground_state": {"method": "r²SCAN", "program": "our DFT code", "energy_above_hull_meV_per_atom": 0, "magnetic_order_without_4f_moments": "antiferromagnetic"}, "notes_on_the_results": {"notes": ["The remaining notes are on the crystal's structure and ground state.", "The ground state's bands, in r²SCAN, touch or overlap only slightly, and that functional can close a real gap."]}, "run_times": {"this_property": ["Our DFT code, r²SCAN single point with Bader charges (8 atoms, 294 k-points, spin-polarised): 35 s on 4 vCPUs (AMD EPYC)."]}}